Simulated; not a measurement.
{"formula": "Cs3Mg2PaS6", "space_group": "C2/m", "property": "band gap", "method": {"name": "HSE06, without phonons or spin–orbit coupling, but for the values that name the coupling", "program": "dft", "known_error": "In our three tests on gaps that end in an empty f level, HSE06 without spin–orbit coupling lay 0 to 1.1 eV above the measured optical gap."}, "notes": ["The change that spin–orbit coupling makes to the gap is from HSE06 made self-consistent with it.", "Coordinates of k are in the reciprocal axes of the conventional cell.", "The remaining notes are on the crystal's structure and ground state.", "Few compounds of Pa have been made, so a missing competing phase is likelier than usual."], "structure": {"cell": {"a": 6.796, "b": 11.783, "c": 8.307, "beta": 105.76}, "sites": [["Cs", "2a", 0, 0, 0], ["Cs", "4g", 0, 0.33, 0], ["Mg", "4h", 0, 0.1665, 0.5], ["Pa", "2d", 0, 0.5, 0.5], ["S", "4i", 0.2283, 0, 0.6788], ["S", "8j", 0.2251, 0.3343, 0.677]], "relaxed_in": "r²SCAN+rVV10", "starting_structure": "a calculated one from the Alexandria database"}, "values": {"band_gap_eV": 3.35, "gap_type": "direct", "valence_top_at": "zone-boundary point k = (0, 1, 0.5)", "conduction_bottom_at": "zone-boundary point k = (0, 1, 0.5)", "least_direct_gap_eV": 3.35, "band_gap_with_spin_orbit_eV": 3.24, "least_direct_gap_with_spin_orbit_eV": 3.24}, "ground_state": {"method": "r²SCAN+rVV10", "program": "dft", "energy_above_hull_meV_per_atom": 19, "band_gap_eV": 2.33, "band_gap_with_spin_orbit_eV": 2.2, "magnetic_order": "none"}, "notes_on_the_results": {"notes": ["The valence bands are as high at a point near k = (0.69, 0, −0.21), to within 0.01 eV."]}, "run_times": {"this_property": ["HSE06 single point with band energies, 2 runs (12 atoms): 56 s (12 k-points, bands at 4 k-points) and 67 s (30 k-points, bands at 7 k-points) on 16 vCPUs.", "HSE06+SOC single point with band energies (12 atoms, 12 k-points, bands at 4 k-points): 2.5 min on 16 vCPUs (AMD EPYC).", "Together these used 72 vCPU-minutes."]}}